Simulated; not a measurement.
{"formula": "CsGdPo2", "space_group": "R-3m", "property": "relaxed structure and formation energy", "method": {"name": "r²SCAN+rVV10", "program": "our DFT code", "known_error": "On compounds with a large volume per atom in our tests, it missed measured formation enthalpies by 0.06 eV per atom and volumes by 1.7% on average."}, "notes": ["DFT took every step of the relaxation. No distortion of lower symmetry was looked for, except any that an order of spins or orbitals brings, so the crystal may be unstable against one.", "The values with spin–orbit coupling rest on a further run, with no atom moved and the spins started along c. All the others leave it out. In our tests on six compounds, our DFT code and VASP differed by 0.01 eV per atom on average in the coupling's effect on the formation energy.", "The hull is built from a list of measured and predicted phases of these elements, in the same method. Most of those were relaxed by a learned potential and then loosely by DFT, which in a few left the potential's cell as it was.", "Without spin–orbit coupling, which lowers free atoms of Tl, Pb, Bi and Po, the cohesive energy is too high.", "The density takes Po's mass number as 209.", "Nearly all the compounds of Po from which the hull is built are copies of like elements' compounds, so a missing competing phase is likelier than usual.", "Polonium has no stable isotope, so this crystal is radioactive.", "Its gap is called direct or indirect in the zone of the magnetic cell, which is twice as large as the crystal's primitive cell and folds its bands.", "Without spin–orbit coupling, the gap in r²SCAN+rVV10 of a compound of Pb, Bi or Po can be far wider than the real one, as it is in PbTe and Bi₂Te₃.", "With spin–orbit coupling a gap in r²SCAN+rVV10 is usually too narrow, so it needn't be nearer the real one than the gap without.", "r²SCAN+rVV10 can choose the wrong magnetic order, or give one to a crystal that really has none."], "caution": "Some of these results are doubtful; see the notes after them.", "values": {"formation_energy_eV_per_atom": -1.378, "energy_above_hull_meV_per_atom": 0, "cohesive_energy_eV_per_atom": 3.87, "band_gap_eV": 1.37, "gap_is_direct": false, "least_direct_gap_eV": 1.49, "density_g_per_cm3": 6.99, "volume_Å3_per_atom": 42.06, "magnetic_order": "antiferromagnetic", "kind_of_order_is_decided_in_this_method": true, "net_moment_μB_per_formula_unit": 0.0, "formation_energy_with_spin_orbit_eV_per_atom": -1.282, "band_gap_with_spin_orbit_eV": 0.68, "dimensions_of_bonding": 3, "is_polar": false, "nearest_neighbours_Å": {"Gd–Po": 3.21, "Cs–Po": 3.84}, "neighbours": {"Cs": "6 Po at 3.84 Å and 6 Cs at 4.64 Å", "Gd": "6 Po at 3.21 Å [octahedron]", "Po": "3 Gd at 3.21 Å and 3 Cs at 3.84 Å"}, "lowest_mixture_of_other_formulas": [{"formula": "CsGd3Po5", "space_group": "Pnma", "share_of_atoms": 0.75, "formation_energy_eV_per_atom": -1.351, "structure_is_by_analogy": true}, {"formula": "Cs2Po", "space_group": "P6_3/mmc", "share_of_atoms": 0.25, "formation_energy_eV_per_atom": -1.135, "structure_is_by_analogy": true}], "energy_above_that_mixture_meV_per_atom": -80}, "structure": {"cell": {"a": 4.637, "c": 27.101}, "sites": [["Cs", "3a", 0, 0, 0], ["Gd", "3b", 0, 0, 0.5], ["Po", "6c", 0, 0, 0.2318]], "relaxed_in": "r²SCAN+rVV10", "before_relaxation": {"source": "a guess, made by putting other elements into another crystal's structure, with its cell estimated from like compounds, by learned potentials and a fit to DFT's volumes", "space_group": "R-3m", "cell": {"a": 4.676, "c": 27.238}, "sites": [["Cs", "3a", 0, 0, 0], ["Gd", "3b", 0, 0, 0.5], ["Po", "6c", 0, 0, 0.2303]]}}, "notes_on_the_results": {"notes": ["The formation energy is relative to bcc Cs, ferromagnetic hcp Gd and simple cubic Po.", "Another structure of this formula, one built by analogy with a form of CsGdS₂, in space group P6_3/mmc, lies 1 meV per atom below the crystal, which counts as a tie, and has nearly the same volume.", "The relaxed crystal is itself among the listed phases, one built by analogy with a form of CsNdTe₂."]}, "run_times": {"relaxation_and_ground_state": ["Our DFT code, r²SCAN+rVV10 single point, 8 runs (spin-polarised): from 20 s (4 atoms, 128 k-points, light settings) to 64 s (8 atoms, 64 k-points, light settings) on 4 vCPUs (Intel Xeon), summing to 4.1 min.", "Our DFT code, r²SCAN+rVV10 relaxation (4 atoms, 50 k-points, spin-polarised, 10 steps): 3.2 min on 4 vCPUs (Intel Xeon).", "Our DFT code, r²SCAN+rVV10 relaxation, 2 runs (spin-polarised): 91 s (4 atoms, 256 k-points, 6 steps) and 5.5 min (8 atoms, 128 k-points, 9 steps) on 16 vCPUs (Intel Xeon).", "Our DFT code, r²SCAN+rVV10 single point with band energies, 2 runs (8 atoms, 128 k-points, spin-polarised): 52 s (bands at 17 k-points) and 82 s (bands at 85 k-points) on 16 vCPUs (Intel Xeon).", "Our DFT code, r²SCAN+rVV10 single point with band energies (8 atoms, 25 k-points, bands at 11 k-points, spin-polarised): 88 s on 4 vCPUs (Intel Xeon).", "Our DFT code, r²SCAN+rVV10+SOC single point with band energies, 2 runs (8 atoms, 25 k-points): 2.8 min (bands at 11 k-points) and 9.4 min (with a search for the band edges over many further k-points) on 16 vCPUs (Intel Xeon).", "Together these used 6.3 vCPU-hours."]}}